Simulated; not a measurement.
{"formula": "UIr2", "space_group": "Fd-3m", "property": "plasma frequency and Fermi velocity", "method": {"name": "r²SCAN", "program": "The DFT code and BoltzTraP2 26.3.1", "known_error": "In our tests on 28 metals, its plasma frequencies missed the measured ones by 13% in the median and were mostly too high, most of all in the magnets Fe and FeSn, at 1.7 and 2.6 times the measured."}, "notes": ["BoltzTraP2 interpolated the bands from 455 irreducible k-points. The sums over the Fermi surface are at 300 K, without spin–orbit coupling. The plasma frequency is Drude's, unscreened. All electrons are taken to have one mean free path λ, which isn't calculated. Correlations that make electrons heavier are left out.", "In reality an actinide's 5f bands are much changed by spin–orbit coupling and by correlation, which are left out, so these figures are only a rough guide wherever those bands reach the Fermi level.", "These are the figures of the magnetic order that is given, and can change much with that order.", "The remaining notes are on the crystal's structure and ground state.", "A partly filled 5f shell has several states in r²SCAN, and a calculation can end in one that is up to 0.1 eV per atom above the lowest, with another gap and another ranking of the magnetic orders. In our tests, r²SCAN's volumes for metals with moments on uranium ran from 4% too small to 7% too large.", "DFT can miss strong correlation in the 5f bands of uranium, so the real states at the Fermi level may be quite different.", "r²SCAN can give a metal moments that are too large, or that the real one lacks, and can choose the wrong order."], "caution": "The crystal's structure or ground state is in some doubt; see the notes after the results.", "values": {"plasma_frequency_eV": 3.47, "rms_fermi_velocity_1e5_m_per_s": 2.47, "resistivity_times_mean_free_path_1e-16_ohm_m2": 11.0, "spin_polarisation_of_current_percent": -10}, "structure": {"origin_choice": 2, "cell": {"a": 7.528}, "sites": [["U", "8a", 0.125, 0.125, 0.125], ["Ir", "16d", 0.5, 0.5, 0.5]], "relaxed_in": "r²SCAN", "starting_structure": "a measured one from the Crystallography Open Database"}, "ground_state": {"method": "r²SCAN", "program": "dft", "energy_above_hull_meV_per_atom": 0, "magnetic_order": "ferromagnetic"}, "notes_on_the_results": {"notes": ["The mean plasma frequency is 2.32 eV for the majority spin and 2.58 eV for the minority spin, which add in squares. In these sums the two spins have 0.85 and 0.49 states per eV and atom, with root-mean-square velocities of 2.08 and 3.03 × 10⁵ m/s. With one relaxation time, the current's spin polarisation is 10%, in favour of the minority spin.", "The remaining notes are on the crystal's structure and ground state.", "The ground state's moments on uranium are the spins alone, without the orbital moments that spin–orbit coupling brings. The real moments on uranium, and their order, may be quite different, and in many such metals they vanish."]}, "run_times": {"this_property": ["r²SCAN single point with band energies, 2 runs (6 atoms, 1,024 k-points, spin-polarised): 36 s (bands at 35 k-points) and 37 s (bands at 73 k-points) on 4 vCPUs (AMD EPYC).", "r²SCAN single point with band energies, 5 runs (6 atoms, 1,024 k-points, spin-polarised): from 19 s (bands at 165 k-points) to 26 s (bands at 455 k-points) on 16 vCPUs (AMD EPYC), summing to 1.9 min.", "BoltzTraP2, band interpolation and Boltzmann transport, 4 runs (6 atoms): from 7 s (15 bands, 35 irreducible k-points) to 11 s (17 bands, 455 irreducible k-points) on 4 vCPUs (AMD EPYC), summing to 34 s.", "Together these used 37 vCPU-minutes."]}}